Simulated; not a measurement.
{"formula": "C9H13EuN4O9", "space_group": "P-1", "property": "Mössbauer parameters", "of": {"nucleus": "151Eu"}, "method": {"name": "r²SCAN+rVV10", "program": "dft", "known_error": "In our tests its isomer shifts missed 26 measured ones by 1.3 mm/s on average, of a range of 14."}, "notes": ["The parameters are for atoms at rest. Velocities are for the γ ray of 21.54 keV. The coupling is eQVzz, for the ground level's tabulated quadrupole moment Q of +903 mb (Stone, IAEA, INDC(NDS)-0833, 2021).", "The isomer shift is against EuF₃, from the density at the nucleus by a straight line that is fitted to the measured shifts of 26 sites. It spreads the shifts of Eu(II) about half as widely again as they are measured. For Eu(III) it has held only in oxides and a fluoride. Beside Cl and Br, r²SCAN left that ion partly divalent, and its shift 4 mm/s too low. We haven't compared this nucleus's calculated couplings with measured ones.", "Spin–orbit coupling is left out, which can move the gradients at and beside Eu. In our tests it moved some heavy elements' by next to nothing, and Bi's in Bi₂Se₃ by over half.", "The gradients are those of the magnetic state, whose order, uneven filling of the orbitals or slight distortion can give a site a gradient or an asymmetry that the structure's symmetry forbids.", "In a metal, Eu that is really trivalent or of intermediate valence can come out too nearly divalent, with a shift that is several mm/s too low.", "The remaining notes are on the crystal's structure and ground state.", "r²SCAN can make the volume of a compound of divalent Eu 5% too small. It also binds trivalent Eu too weakly, by about 0.6 eV for each Eu atom beyond its usual error, in our test against measurement."], "caution": "The crystal's structure or ground state is in some doubt; see the notes after the results.", "values": {"sites": {"Eu": {"isomer_shift_mm_per_s": 0.4, "quadrupole_coupling_mm_per_s": null}}}, "structure": {"cell": {"a": 7.798, "b": 9.658, "c": 10.328, "alpha": 117.95, "beta": 106.82, "gamma": 94.99}, "sites": [["Eu", "2i", 0.215, 0.2074, 0.3083], ["C", "2i", 0.0087, 0.5846, 0.2715], ["C", "2i", 0.0187, 0.1941, 0.9522], ["C", "2i", 0.0504, 0.7022, 0.2352], ["C", "2i", 0.0632, 0.3131, 0.905], ["C", "2i", 0.1379, 0.5956, 0.4164], ["C", "2i", 0.1495, 0.5447, 0.8281], ["C", "2i", 0.2207, 0.4425, 0.0048], ["C", "2i", 0.2666, 0.5577, 0.9664], ["C", "2i", 0.4322, 0.6917, 0.0735], ["O", "2i", 0.0747, 0.1197, 0.4471], ["O", "2i", 0.1244, 0.8702, 0.8244], ["O", "2i", 0.1341, 0.9146, 0.1294], ["O", "2i", 0.1378, 0.2108, 0.0741], ["O", "2i", 0.1569, 0.4666, 0.4136], ["O", "2i", 0.2213, 0.7372, 0.535], ["O", "2i", 0.4416, 0.0829, 0.4067], ["O", "2i", 0.4442, 0.3856, 0.5771], ["O", "2i", 0.4966, 0.2759, 0.2595], ["N", "2i", 0.3287, 0.1446, 0.7212], ["N", "2i", 0.3422, 0.1048, 0.8283], ["N", "2i", 0.4695, 0.272, 0.7792], ["N", "2i", 0.4903, 0.2047, 0.9586], ["H", "2i", 0.0385, 0.8491, 0.5415], ["H", "2i", 0.1473, 0.1191, 0.5423], ["H", "2i", 0.1551, 0.9093, 0.936], ["H", "2i", 0.1719, 0.8043, 0.3147], ["H", "2i", 0.1778, 0.6361, 0.7988], ["H", "2i", 0.2045, 0.9532, 0.8203], ["H", "2i", 0.3078, 0.4525, 0.1131], ["H", "2i", 0.4285, 0.9684, 0.3417], ["H", "2i", 0.3858, 0.7322, 0.6769], ["H", "2i", 0.4469, 0.5006, 0.6331], ["H", "2i", 0.4606, 0.3482, 0.6535], ["H", "2i", 0.4285, 0.8628, 0.5604], ["H", "2i", 0.4954, 0.2394, 0.1523]], "relaxed_in": "r²SCAN+rVV10", "starting_structure": "a measured one from the Crystallography Open Database"}, "ground_state": {"method": "r²SCAN+rVV10", "program": "dft", "energy_above_hull_meV_per_atom": 157, "magnetic_order": "ferromagnetic", "kind_of_order_is_decided_in_this_method": false}, "notes_on_the_results": {"notes": ["At Eu the calculation gives a quadrupole coupling eQVzz of −8.76 mm/s, from Vzz = −6.97 at 29° to its shortest bond (to O) and η = 0.62, with Vzz in 10²¹ V/m².", "No quadrupole coupling is given as a value, since the f shell isn't half full, and this calculation can't be relied on for which of its orbitals are filled.", "No hyperfine field is given, since in our tests at Eu and Gd its contact part was 3 to 8 times the whole measured field.", "The remaining notes are on the crystal's structure and ground state.", "Its Eu has a moment of about 6 μB, which marks it as trivalent, or nearly so. The real trivalent ion has no moment in its ground state, since its orbital moment, which is left out here, cancels its spin. r²SCAN+rVV10 also puts its one empty majority-spin 4f level at or just above the Fermi level, which closes any real gap or makes it far too narrow.", "The magnetic order is undecided, since the lowest states are too close to rank with confidence.", "The ground state's Fermi level lies about 0.1 eV below a gap of about 3.1 eV, with 2 holes between them for every 72 atoms. A functional without exact exchange, or a high symmetry, can spread out a carrier that the real crystal traps. r²SCAN puts europium's filled 4f states too high, which often closes a gap, and then makes its magnetic order unreliable. In that functional the crystal's electrons nearly fill whole bands, so the real one may well be a semiconductor.", "r²SCAN+rVV10 can choose the wrong magnetic order in a metal."]}, "run_times": {"this_property": ["r²SCAN+rVV10 single point with electric field gradients (72 atoms, 175 k-points, spin-polarised): 25 min on 16 vCPUs (AMD EPYC).", "r²SCAN+rVV10 single point with electric field gradients (72 atoms, 96 k-points, spin-polarised): 22 min on 32 vCPUs (Intel Xeon).", "Together these used 18 vCPU-hours."]}}